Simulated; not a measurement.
{"formula": "NaBeSb", "space_group": "P6_3/mmc", "property": "Mössbauer parameters", "of": {"nucleus": "121Sb"}, "method": {"name": "r²SCAN", "program": "our DFT code", "known_error": "In our tests its isomer shifts missed 16 measured ones by 0.5 mm/s on average, and its quadrupole couplings missed 83 measured ones of various elements, three of them Sb's, by 10% in the median."}, "notes": ["The parameters are for atoms at rest. Velocities are for the γ ray of 37.13 keV. The coupling is eQVzz, for the ground level's tabulated quadrupole moment Q of −543 mb (Stone, IAEA, INDC(NDS)-0833, 2021).", "The isomer shift is against InSb, from the density at the nucleus by a straight line that is fitted to the measured shifts of 16 sites. In our tests that line put InSb itself at +0.47 mm/s, and not at zero. How well it ranks similar crystals hasn't been tested.", "Spin–orbit coupling is left out, which can move the gradients at and beside Sb. In our tests it moved some heavy elements' by next to nothing, and Bi's in Bi₂Se₃ by over half.", "The remaining notes are on the crystal's structure and ground state.", "The gap in r²SCAN is typically 20 to 30% too narrow, by our tests.", "With spin–orbit coupling a gap in r²SCAN is usually too narrow, so it needn't be nearer the real one than the gap without."], "caution": "The crystal's structure or ground state is in some doubt; see the notes after the results.", "values": {"sites": {"Sb": {"isomer_shift_mm_per_s": 2.01, "quadrupole_coupling_mm_per_s": -2.32, "Vzz_1e21_V_per_m2": 5.28, "asymmetry": 0, "Vzz_axis": "along c"}}}, "structure": {"cell": {"a": 4.153, "c": 9.283}, "sites": [["Na", "2a", 0, 0, 0], ["Be", "2c", "1/3", "2/3", 0.25], ["Sb", "2d", "1/3", "2/3", 0.75]], "relaxed_in": "r²SCAN", "starting_structure": "a measured one from the Crystallography Open Database"}, "ground_state": {"method": "r²SCAN", "program": "our DFT code", "energy_above_hull_meV_per_atom": 3, "magnetic_order": "none"}, "notes_on_the_results": {"notes": ["By Löwdin's projections, Sb's valence shell holds 1.32 s and 3.83 p electrons, of which the p orbital along the axis of Vzz holds 1.43 electrons, and the two across it 1.20 each on average. These counts move charge from anions to cations, so they compare only between sites with like neighbours, and to about 0.03 electron. In our tests such counts followed large changes of a gradient, but not always those of about 10%. In a few test crystals an s electron was worth about −19 mm/s of shift, and a p electron +1.", "The remaining notes are on the crystal's structure and ground state.", "Only estimates put some other structures of this formula higher, so one may still be lower. They rest partly on a stored DFT result in VASP's r²SCAN+D3, shifted by a fit to the scale of our DFT code's r²SCAN, and partly on a structure that a learned potential relaxed, and DFT didn't."]}, "run_times": {"this_property": ["Our DFT code, r²SCAN single point with electric field gradients (6 atoms, 324 k-points): 4 s on 4 vCPUs (AMD EPYC).", "Our DFT code, r²SCAN single point (6 atoms, 324 k-points): 5 s on 4 vCPUs (AMD EPYC).", "Together these used 36 vCPU-seconds."]}}